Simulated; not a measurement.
{"formula": "Mg2Si2As3P", "space_group": "C2", "property": "point defect", "of": {"defect": "Si vacancy"}, "method": {"name": "HSE06 supercell at one k-point, with the atoms held where r²SCAN left them after a search in PBEsol, and corrected for its size", "program": "VASP 6.6.1, with our DFT code for the band gap and the permittivities, and pydefect 0.10.1 for the correction"}, "notes": ["Charges from +2 to −4 were calculated, in a supercell of 48 atoms whose images lie 10.7 Å apart. There, at one mean-value k-point, away from Γ, VASP relaxed 50 defect structures with PBEsol, and then, with r²SCAN, the best at each charge that the defect held. A relaxation stops, often at its first step in the second functional, once it is predicted to gain under 4 meV more in the first or 8 meV in the second, and that gain is counted. One that runs out of steps may have up to 50 meV left. The size correction (after Kumagai and Oba) uses a static permittivity of 10.6 to 10.9 by axis.", "The remaining notes are on the crystal's structure and ground state.", "The gap in r²SCAN is typically 20 to 30% too narrow, by our tests."], "caution": "Some of these results are doubtful; see the notes after them.", "values": {"host_band_gap_eV": 1.84, "stable_charges": [2, 1, 0, -2], "further_charges_may_be_stable": true, "transition_levels": [{"charges": "+2/+1", "above_valence_band_eV": 0.59, "below_conduction_band_eV": 1.25}, {"charges": "+1/0", "above_valence_band_eV": 0.6, "below_conduction_band_eV": 1.24}, {"charges": "0/-2", "above_valence_band_eV": 1.67, "below_conduction_band_eV": 0.16}]}, "structure": {"cell": {"a": 12.021, "b": 5.885, "c": 5.848, "beta": 118.53}, "sites": [["Mg", "4c", 0.1212, 0, 0.8647], ["Si", "4c", 0.123, 0.4879, 0.3784], ["As", "2a", 0, 0.7034, 0], ["As", "4c", 0.2501, 0.7409, 0.7149], ["P", "2b", 0, 0.2853, 0.5]], "relaxed_in": "r²SCAN", "starting_structure": "a calculated one from the Open Quantum Materials Database"}, "ground_state": {"method": "r²SCAN", "program": "our DFT code", "energy_above_hull_meV_per_atom": 2, "magnetic_order": "none"}, "notes_on_the_results": {"notes": ["VASP then ran HSE06 on seven of the defect's structures and on the perfect cell, with the atoms held. Those are the states that were stable in r²SCAN or might become so, and the hybrid hasn't tested any other charge. The valence-band top is the perfect cell's highest level, moved by r²SCAN's step from its k-point to the true top, and the gap of 1.8 eV is HSE06's by our DFT code.", "As the Fermi level rises through the gap, the defect's charge goes from +2 to +1, then 0, then −2. (+2/+1) lies 0.59 eV above the valence-band top and 1.25 eV below the conduction-band bottom. (+1/0) lies 0.60 eV above the valence-band top and 1.24 eV below the conduction-band bottom. (0/−2) lies 1.67 eV above the valence-band top and 0.16 eV below the conduction-band bottom. It takes more than one electron at once, but there the charge −1 lies 0.09 eV higher, so near that a negative U isn't shown.", "Counting from the valence-band top, the study from r²SCAN's energies, in the same gap, has (+2/+1) at 0.53 eV; (+1/0) at 0.61 eV; (0/−2) at 1.64 eV; (−2/−3) at 1.80 eV.", "At a charge of −2, one As atom nearby moves 1.8 Å towards the site, and then has 1 P at 2.38 Å, 1 As at 2.45 Å and 1 Mg at 2.73 Å. At a charge of 0, one As atom nearby moves 2.2 Å, into the empty site, and then has 1 P at 2.35 Å and 2 As at 2.47 Å. At a charge of +1, with one unpaired electron and 50% of the atoms' spin on one Si, one As atom nearby moves 2.1 Å, into the empty site, and then has 1 P at 2.35 Å and 2 As at 2.46 Å. At a charge of +2, one As atom nearby moves 2.1 Å, into the empty site, and then has 1 P at 2.34 Å and 2 As at 2.46 Å.", "At a charge of −2 or above, the vacancy's holes can bond the anions around it in many ways. So further starting structures brought those anions together, or moved one towards the empty site. The most promising new structures, if any, were also relaxed in r²SCAN, and count where it finds them clearly lower. A still lower one isn't ruled out. That near the conduction-band bottom, and at so high a charge, (0/−2) may not lie in the gap at all, given the error of the correction for the cell's size.", "At a charge of 0, +1 and +2 it has in effect become As on Si's site beside a vacancy of As. No barrier to that change was calculated, so a plain vacancy may persist, with other levels. Only the nearest neighbours are listed, so longer bonds may be left out.", "The closed shell at a charge of −4 didn't come out stable, but may be, since in r²SCAN the size correction and the valence-band top's move to HSE06's come to over two thirds of its level's height.", "The charge +1 is stable by only 0.01 eV, which is within this method's error, so it may not be stable at all."], "on_the_method": {"known_error": "This sort of defect wasn't checked systematically, but donors' levels deeper than 0.1 eV were 0.3 eV from measured ones on average, and anion vacancies' 0.5 eV."}}, "run_times": {"this_property": ["Our DFT code, r²SCAN single point (8 atoms, 60 k-points): 12 s on 4 vCPUs (Intel Xeon Platinum 8259CL).", "Our DFT code, HSE06 single point with band energies (8 atoms, 60 k-points, bands at 4 k-points): 65 s on 16 vCPUs (AMD EPYC).", "Our DFT code, r²SCAN single point with band energies (8 atoms, 5×5×5 k-mesh, bands at 4 k-points): 11 s on 4 vCPUs (AMD EPYC).", "Our DFT code, r²SCAN DFPT Γ-point phonons, permittivity and Born charges with their ground state (8 atoms, 75 k-points, further k-points of its own for the field's response): 75 s on 4 vCPUs (Intel Xeon 6975P-C).", "pydefect, finite-size charge corrections, 52 runs: 2 to 3 s each on 4 vCPUs, summing to 1.8 min.", "Its runs, timed or not, include those on the perfect crystal, and the semilocal search for the defect's structures."]}}